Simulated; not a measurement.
{"formula": "ZrIrGe", "space_group": "P-62m", "property": "relaxed structure and formation energy", "method": {"name": "r²SCAN", "program": "dft", "known_error": "On alloys and other crystals with few anions or none in our tests, it missed measured formation enthalpies by 0.05 eV per atom and volumes by 1.5% on average. Its competing phases and elements may have used any of our builds. Put on one zero, their energies agreed within 0.13 meV per atom in nine of ten, but about one magnetic run in fifty ended in another state."}, "notes": ["A learned potential took the relaxation's first steps, and DFT finished it. No distortion of lower symmetry was looked for, except any that an order of spins or orbitals brings, so the crystal may be unstable against one.", "The values with spin–orbit coupling rest on a further run, with no atom moved. All the others leave it out.", "The hull is built from a list of measured and predicted phases of these elements, in the same method. Most of those were relaxed by a learned potential and then loosely by DFT, which in a few left the potential's cell as it was.", "In our tests the cohesive energies of 22 transition metals missed by 0.4 eV per atom on average, and a compound carries its elements' errors in proportion.", "The states at the Fermi level are averaged over about 0.1 eV.", "A label such as Ge1 counts that element's sites, in the structure's order.", "The formation energy is relative to ω-Zr (lower in r²SCAN than its usual form), fcc Ir and diamond Ge."], "values": {"formation_energy_eV_per_atom": -0.956, "energy_above_hull_meV_per_atom": 12, "cohesive_energy_eV_per_atom": 6.52, "band_gap_eV": 0.0, "states_at_fermi_level_per_eV_per_atom": 0.58, "unenhanced_sommerfeld_coefficient_mJ_per_K2_per_mol_of_atoms": 1.36, "density_g_per_cm3": 11.82, "volume_Å3_per_atom": 16.68, "magnetic_order": "none", "formation_energy_with_spin_orbit_eV_per_atom": -0.949, "band_gap_with_spin_orbit_eV": 0.0, "states_at_fermi_level_with_spin_orbit_per_eV_per_atom": 0.54, "dimensions_of_bonding": 3, "is_polar": false, "nearest_neighbours_Å": {"Ir–Ge": 2.53, "Zr–Ge": 2.79}, "neighbours": {"Zr": "5 Ge (1 at 2.79 and 4 at 2.81 Å), 6 Ir (2 at 2.95 and 4 at 3.15 Å) and 4 Zr at 3.39 Å", "Ir": "4 Ge (2 at 2.53 and 2 at 2.58 Å), 2 Ir at 2.79 Å and 6 Zr (2 at 2.95 and 4 at 3.15 Å)", "Ge1": "6 Ir at 2.58 Å and 3 Zr at 2.79 Å", "Ge2": "3 Ir at 2.53 Å and 6 Zr at 2.81 Å"}, "shortest_distances_of_other_pairs_Å": {"Ge–Ge": 3.79}, "lowest_mixture_of_other_formulas": [{"formula": "Zr4Ir7Ge6", "space_group": "Im-3m", "share_of_atoms": 0.675, "formation_energy_eV_per_atom": -0.84, "structure_is_by_analogy": true}, {"formula": "Zr5Ge4", "space_group": "P4_12_12", "share_of_atoms": 0.214, "formation_energy_eV_per_atom": -0.921, "structure_is_from": "the Materials Project"}, {"formula": "ZrIr", "space_group": "Cmcm", "share_of_atoms": 0.111, "formation_energy_eV_per_atom": -0.972, "structure_is_from": "the Materials Project"}], "energy_above_that_mixture_meV_per_atom": -84}, "measured": ["Measured on GeIrZr (Pnma): Sommerfeld coefficient 2.75 mJ/(K² mol of atoms) (from the heat capacity, on a polycrystal).", "Measured on GeIrZr (Pnma): band gap 0 eV (a metal, no gap)."], "structure": {"cell": {"a": 6.564, "c": 4.022}, "sites": [["Zr", "3f", 0.4249, 0, 0], ["Ir", "3g", 0.7545, 0, 0.5], ["Ge", "1a", 0, 0, 0], ["Ge", "2d", "1/3", "2/3", 0.5]], "relaxed_in": "r²SCAN", "before_relaxation": {"source": "a calculated one from the Open Quantum Materials Database", "space_group": "P-62m", "cell": {"a": 6.604, "c": 4.043}, "sites": [["Zr", "3f", 0.4249, 0, 0], ["Ir", "3g", 0.7548, 0, 0.5], ["Ge", "1a", 0, 0, 0], ["Ge", "2d", "1/3", "2/3", 0.5]]}}, "notes_on_the_results": {"notes": ["The crystal lies 12 meV per atom above another structure of this formula, one from the Materials Project in space group Pnma. That structure has a formation energy of −0.968 eV per atom and 16.8 Å³ per atom, and is listed with 12 atoms in its primitive cell. On its own mesh of k-points, that structure's gap is zero in r²SCAN. The Materials Project or the COD lists a sample in that space group.", "No lower state came from starting with parallel or opposed spins."]}, "run_times": {"relaxation_and_ground_state": ["The learned potential PET-MAD, first guess at the structure, which DFT may not use (9 atoms): 10 s on 4 vCPUs (Intel Xeon).", "r²SCAN single point, 11 runs: from 13 s (9 atoms, 243 k-points, light settings) to 62 s (18 atoms, 135 k-points, spin-polarised, light settings) on 4 vCPUs (Intel Xeon), summing to 4.9 min.", "r²SCAN single point, 3 runs (18 atoms, spin-polarised, light settings): from 26 s (180 k-points) to 35 s (162 k-points) on 16 vCPUs (Intel Xeon), summing to 90 s.", "r²SCAN relaxation (9 atoms, 360 k-points, 5 steps): 41 s on 4 vCPUs (Intel Xeon).", "r²SCAN single point with band energies (9 atoms, 360 k-points, bands at 134 k-points): 42 s on 4 vCPUs (Intel Xeon).", "r²SCAN single point with density of states (9 atoms, 175 k-points, 1,400-point k-mesh for the density of states): 27 s on 4 vCPUs (Intel Xeon).", "r²SCAN+SOC single point with density of states (9 atoms, 175 k-points, 1,400-point k-mesh for the density of states): 44 s on 16 vCPUs (Intel Xeon).", "Together these used 63 vCPU-minutes."]}}